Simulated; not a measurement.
{"formula": "PdTi2S6", "space_group": "P-1", "property": "band gap", "method": {"name": "HSE06, without phonons or spin–orbit coupling, but for the values that name the coupling", "program": "dft", "known_error": "In our tests on nine compounds of Pd, Pt or Ir without moments, none an oxide, fluoride or chloride, HSE06 missed the measured gap by 0.3 eV on average, either way."}, "notes": ["HSE06's band edges were sought on its k-mesh, at points where the ground state's bands lie at or near their edges, and where its own levels pointed to a narrower gap. So a place that symmetry doesn't fix is usually taken from those bands, and is only rough.", "Coordinates of k are in the reciprocal axes of the conventional cell."], "structure": {"cell": {"a": 3.252, "b": 5.92, "c": 9.701, "alpha": 101.96, "beta": 97.04, "gamma": 104.46}, "sites": [["Pd", "1a", 0, 0, 0], ["Ti", "2i", 0.434, 0.0582, 0.7274], ["S", "2i", 0.0368, 0.8335, 0.4494], ["S", "2i", 0.1082, 0.3062, 0.8809], ["S", "2i", 0.1766, 0.2362, 0.2373]], "relaxed_in": "r²SCAN+rVV10", "starting_structure": "a calculated one from the Alexandria database"}, "values": {"band_gap_eV": 1.11, "gap_type": "indirect", "valence_top_at": "Γ", "conduction_bottom_at": "zone-boundary point k = (0.5, 0, 0)", "least_direct_gap_eV": 1.27, "least_direct_gap_at": "near k = (0.03, −0.38, 0.09)", "band_gap_with_spin_orbit_eV": 1.1}, "ground_state": {"method": "r²SCAN+rVV10", "program": "dft", "energy_above_hull_meV_per_atom": 121, "band_gap_eV": 0.51, "magnetic_order": "none"}, "notes_on_the_results": {"notes": ["The gap with spin–orbit coupling is HSE06's, less the 0.01 eV that the coupling takes from the gap in r²SCAN on this structure."]}, "run_times": {"this_property": ["HSE06 single point with band energies (9 atoms, 120 k-points, bands at 10 k-points): 23 s on 16 vCPUs (AMD EPYC).", "r²SCAN single point (9 atoms, 64 k-points): 10 s on 4 vCPUs (AMD EPYC).", "r²SCAN single point (9 atoms, 240 k-points): 8 s on 16 vCPUs (AMD EPYC).", "r²SCAN single point with band energies, 2 runs (9 atoms, 150 k-points): 8 s (bands at 66 k-points) and 10 s (bands at 410 k-points) on 16 vCPUs (AMD EPYC).", "r²SCAN single point with band energies, 2 runs (9 atoms, 150 k-points, bands at 30 k-points): 16 to 17 s each on 4 vCPUs (AMD EPYC).", "r²SCAN+SOC single point with band energies (9 atoms, 112 k-points, with a search for the band edges over many further k-points): 13 s on 16 vCPUs (AMD EPYC).", "Together these used 19 vCPU-minutes.", "Of these, the runs added for a study of the band edges with spin–orbit coupling (methods run: r²SCAN, r²SCAN+SOC) used 13 vCPU-minutes.", "A calculation may also rest on runs that weren't added for it."]}}